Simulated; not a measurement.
{"formula": "BiCuO3", "space_group": "Pnma", "property": "band gap", "method": {"name": "HSE06, without phonons or spin–orbit coupling, but for the values that name the coupling", "program": "dft", "known_error": "In our tests on 80 compounds of Cu or Ag, HSE06 missed the measured gap by 0.35 eV on average, and was usually too narrow."}, "notes": ["HSE06's band edges were sought on its k-mesh, at points where the ground state's bands lie at or near their edges, and where its own levels pointed to a narrower gap. So a place that symmetry doesn't fix is usually taken from those bands, and is only rough.", "The change that spin–orbit coupling makes to the gap is from HSE06 made self-consistent with it.", "Coordinates of k are in the reciprocal axes of the conventional cell.", "The remaining notes are on the crystal's structure and ground state.", "r²SCAN binds monovalent Cu in oxides too weakly against divalent Cu and the metal, by about 0.1 eV for each Cu atom in our test against measurement. So it makes Cu₂O unstable against CuO and Cu, though the real one is stable.", "The ground state's two gaps alone don't show whether spin–orbit coupling has inverted the bands."], "caution": "The crystal's structure or ground state is in some doubt; see the notes after the results.", "values": {"band_gap_eV": 1.59, "gap_type": "indirect", "valence_top_at": "near k = (0.33, 0, 0)", "conduction_bottom_at": "near k = (0, 0.2, 0.2)", "least_direct_gap_eV": 1.65, "least_direct_gap_at": "Γ", "band_gap_with_spin_orbit_eV": 1.59, "least_direct_gap_with_spin_orbit_eV": 1.64}, "structure": {"cell": {"a": 8.892, "b": 6.124, "c": 5.299}, "sites": [["Bi", "4c", 0.1832, 0.25, 0.5123], ["Cu", "4a", 0, 0, 0], ["O", "4c", 0.4266, 0.25, 0.6507], ["O", "8d", 0.1701, 0.4963, 0.8163]], "relaxed_in": "r²SCAN", "starting_structure": "a calculated one from the Alexandria database"}, "ground_state": {"method": "r²SCAN", "program": "dft", "energy_above_hull_meV_per_atom": 28, "band_gap_eV": 0.81, "band_gap_with_spin_orbit_eV": 0.81, "magnetic_order": "none"}, "notes_on_the_results": {"notes": ["The remaining notes are on the crystal's structure and ground state.", "The crystal's relaxation moved far from the starting structure."]}, "run_times": {"this_property": ["HSE06 single point with band energies, 4 runs (20 atoms): from 25 s (18 k-points, bands at 4 k-points) to 40 s (75 k-points, bands at 3 k-points) on 16 vCPUs (AMD EPYC), summing to 2.2 min.", "HSE06+SOC single point with band energies, 2 runs (20 atoms, 36 k-points): 5.0 min (bands at 2 k-points) and 5.1 min (bands at 1 k-point) on 32 vCPUs (AMD EPYC).", "Together these used 6.0 vCPU-hours."]}}